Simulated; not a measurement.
{"formula": "ScNbO4", "space_group": "Pnc2", "property": "point defect", "of": {"defect": "Nb on Sc's site"}, "method": {"name": "DD-RSH-CAM supercell at one k-point, with the atoms held where r²SCAN left them after a search in PBEsol, and corrected for its size", "program": "VASP 6.6.1, with our DFT code for the band gap and the permittivities, and pydefect 0.10.1 for the correction"}, "notes": ["Charges from +2 to −2 were calculated, in a supercell of 96 atoms whose images lie 11.2 Å apart. There, at one mean-value k-point, away from Γ, VASP relaxed 24 defect structures with PBEsol, and then, with r²SCAN, the best at each charge that the defect held. A relaxation stops, often at its first step in the second functional, once it is predicted to gain under 4 meV more in the first or 8 meV in the second, and that gain is counted. One that runs out of steps may have up to 50 meV left. The size correction (after Kumagai and Oba) uses a static permittivity of 18 to 29 by axis.", "VASP then ran DD-RSH-CAM on five of the defect's structures and on the perfect cell, with the atoms held. Those are the states that were stable in r²SCAN or might become so, with any other spin that lay lowest in PBEsol but that neither of the two could hold, and the hybrid hasn't tested any other charge. The valence-band top is the perfect cell's highest level, moved by r²SCAN's step from its k-point to the true top, and the gap of 5.9 eV is DD-RSH-CAM's by our DFT code. DD-RSH-CAM's share of exact exchange falls from 100% at short range to 20% at long range, which is the inverse of the crystal's electronic permittivity, and is half way between at 0.3 Å. Where a band edge is made of d levels whose shell isn't full, DD-RSH-CAM's gap can be far too wide: by 1 to 3 eV in the monoxides from MnO to NiO (Liu et al., 2020, J. Phys.: Condens. Matter 32, 015502). In our tests it is 0.7 eV too wide in TiO₂, whose shell is empty, and in LiCoO₂, whose cobalt has no moment, it is 6.5 eV where HSE06 gives 4.2.", "Where Nb has a partly filled d or f shell, its levels are less sure, since its structures and spins come from semilocal functionals, and a hybrid too can misplace such a shell.", "Each charge's spin was chosen at a k-point that splits degenerate levels, and in PBEsol unless another came close there, so a higher one may be the true one. Only the nearest neighbours are listed, so longer bonds may be left out.", "The remaining notes are on the crystal's structure and ground state.", "In a wide-gap oxide of Ti, V, Nb, Ta, Mo or W, the gap in r²SCAN is typically 0 to 15% below the measured edge of absorption, by our tests."], "caution": "Some of these results are doubtful; see the notes after them.", "values": {"host_band_gap_eV": 5.91, "stable_charges": [2, 1, -1, -2], "further_charges_may_be_stable": true, "transition_levels": [{"charges": "+2/+1", "above_valence_band_eV": 4.14, "below_conduction_band_eV": 1.76}, {"charges": "+1/-1", "above_valence_band_eV": 5.02, "below_conduction_band_eV": 0.89}, {"charges": "-1/-2", "above_valence_band_eV": 5.33, "below_conduction_band_eV": 0.57}]}, "structure": {"cell": {"a": 5.104, "b": 4.813, "c": 5.705}, "sites": [["Sc", "2a", 0, 0, 0], ["Nb", "2b", 0.5, 0, 0.3667], ["O", "4c", 0.189, 0.2115, 0.2853], ["O", "4c", 0.337, 0.7397, 0.5658]], "relaxed_in": "r²SCAN", "starting_structure": "a calculated one from the Alexandria database"}, "ground_state": {"method": "r²SCAN", "program": "our DFT code", "energy_above_hull_meV_per_atom": 14, "magnetic_order": "none"}, "notes_on_the_results": {"notes": ["As the Fermi level rises through the gap, the defect's charge goes from +2 to +1, then −1, then −2. (+2/+1) lies 4.14 eV above the valence-band top and 1.76 eV below the conduction-band bottom. (+1/−1) lies 5.02 eV above the valence-band top and 0.89 eV below the conduction-band bottom. It takes more than one electron at once, but there the charge 0 lies 0.03 eV higher, so near that a negative U isn't shown. (−1/−2) lies 5.33 eV above the valence-band top and 0.57 eV below the conduction-band bottom.", "Counting from the valence-band top, the study from r²SCAN's energies, in HSE06's gap of 4.9 eV, has (+2/+1) at 3.74 eV; (+1/0) at 4.12 eV; (0/−1) at 4.38 eV; (−1/−2) at 4.42 eV. That puts (+2/+1) 1.18 eV, (+1/0) 0.79 eV, (0/−1) 0.53 eV and (−1/−2) 0.50 eV below HSE06's conduction-band bottom.", "At a charge of +2, it has 6 O at 1.92 to 2.11 Å, where Sc had 6 O at 2.09 to 2.15 Å. At a charge of +1, with one unpaired electron and 81% of the atoms' spin on one Nb, it has 6 O at 1.97 to 2.12 Å, where Sc had 6 O at 2.09 to 2.15 Å. At a charge of −1, with one unpaired electron and 53% of the atoms' spin on one Nb, it has 6 O at 2.03 to 2.21 Å, where Sc had 6 O at 2.09 to 2.15 Å, and lies 0.3 Å off the site. At a charge of −2, it has 6 O at 2.03 to 2.24 Å, where Sc had 6 O at 2.09 to 2.15 Å, and lies 0.3 Å off the site.", "At a charge of 0, DD-RSH-CAM leaves a force of 1.3 eV/Å, net of any in the perfect cell, on an atom of a localised state that misses being stable by 0.03 eV, so that state might gain up to some tenths of an eV by relaxing.", "In the study in r²SCAN, the last electron at a charge of −2 is bound hardly more deeply, if at all, than one that traps itself in the perfect crystal, which gains 0.51 eV with its self-interaction avoided. So it may belong or pass to the host, and that charge may not be stable.", "The remaining notes are on the crystal's structure and ground state.", "The crystal lies 14 meV per atom above another structure of this formula, one from the Materials Project in space group P2/c."], "on_the_method": {"known_error": "This sort of defect wasn't checked systematically, but donors' levels deeper than 0.1 eV were 0.4 eV from measured ones on average, and anion vacancies' 0.2 eV."}}, "run_times": {"this_property": ["Our DFT code, r²SCAN DFPT permittivity and Born charges with their ground state (12 atoms, 72 k-points, further k-points of its own for the field's response): 11 s on 16 vCPUs (AMD EPYC).", "Our DFT code, RPA@r²SCAN dielectric matrix at one q-point with its ground state (12 atoms, 4 k-points, 1,258 empty bands, 150 eV screening cutoff): 29 s on 16 vCPUs (AMD EPYC).", "Our DFT code, DD-RSH-CAM single point (12 atoms, 36 k-points): 24 s on 16 vCPUs (Intel Xeon).", "Our DFT code, DD-RSH-CAM's screened stand-in single point with band energies (12 atoms, 36 k-points, bands at 2 k-points): 29 s on 16 vCPUs (AMD EPYC).", "Our DFT code, r²SCAN single point (12 atoms, 72 k-points): 8 s on 4 vCPUs (AMD EPYC).", "Our DFT code, HSE06 single point with band energies (12 atoms, 36 k-points, bands at 2 k-points): 35 s on 16 vCPUs (AMD EPYC).", "Our DFT code, r²SCAN single point with band energies (12 atoms, 128 k-points, bands at 4 k-points): 10 s on 4 vCPUs (AMD EPYC).", "Our DFT code, r²SCAN DFPT Γ-point phonons, permittivity and Born charges with their ground state (12 atoms, 72 k-points, further k-points of its own for the field's response): 21 s on 16 vCPUs (AMD EPYC).", "pydefect, finite-size charge corrections, 26 runs: 2 to 4 s each on 4 vCPUs (AMD EPYC), summing to 65 s.", "Its runs, timed or not, include those on the perfect crystal, and the semilocal search for the defect's structures."]}}